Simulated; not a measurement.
{"formula": "Ca12Bi4PN3", "space_group": "Im-3m", "property": "electric field gradients and quadrupole couplings", "method": {"name": "r²SCAN+rVV10", "program": "dft", "known_error": "In our tests on 74 crystals, 83 quadrupole couplings of various elements lay typically 10% from the measured ones, and within 25% four times in five, though small ones can be far off."}, "notes": ["The gradients are for atoms at rest. Vzz is the tensor's principal value of largest size. A coupling is the size of eQVzz/h, for the isotope's tabulated quadrupole moment Q (Stone, IAEA, INDC(NDS)-0833, 2021, and for Bi arXiv:2503.19488). A site's number counts its element's sites in the structure's order. The gradients are calculated with harder PAW data than usual, which can change the gradients at elements other than Bi by about a tenth.", "Spin–orbit coupling is left out, which can move the gradients at and beside Bi. In our tests it moved some heavy elements' by next to nothing, and Bi's in Bi₂Se₃ by over half.", "The remaining notes are on the crystal's structure and ground state.", "The ground state's two gaps alone don't show whether spin–orbit coupling has inverted the bands.", "Without spin–orbit coupling, the gap in r²SCAN+rVV10 of a compound of Pb, Bi or Po can be far wider than the real one, as it is in PbTe and Bi₂Te₃.", "With spin–orbit coupling a gap in r²SCAN+rVV10 is usually too narrow, unless the bands are inverted, so it needn't be nearer the real one than the gap without."], "values": {"sites": {"Ca1": {"Vzz_1e21_V_per_m2": -7.85, "asymmetry": 0.0, "isotope": "43Ca", "quadrupole_coupling_size_MHz": 7.74, "highest_NQR_line_MHz": 1.66}, "Ca2": {"Vzz_1e21_V_per_m2": -10.3, "asymmetry": 0.0, "isotope": "43Ca", "quadrupole_coupling_size_MHz": 10.2, "highest_NQR_line_MHz": 2.18}, "Bi": {"Vzz_1e21_V_per_m2": -8.96, "asymmetry": 0.0, "Vzz_axis": "along ⟨111⟩", "isotope": "209Bi", "quadrupole_coupling_size_MHz": 91.5, "highest_NQR_line_MHz": 15.2}, "P": {"Vzz_1e21_V_per_m2": 0.0}, "N": {"Vzz_1e21_V_per_m2": -1.73, "asymmetry": 0.0, "isotope": "14N", "quadrupole_coupling_size_MHz": 0.857, "highest_NQR_line_MHz": 0.643}}}, "structure": {"cell": {"a": 9.985}, "sites": [["Ca", "12d", 0.25, 0, 0.5], ["Ca", "12e", 0.2666, 0, 0], ["Bi", "8c", 0.25, 0.25, 0.25], ["P", "2a", 0, 0, 0], ["N", "6b", 0, 0.5, 0.5]], "relaxed_in": "r²SCAN+rVV10", "starting_structure": "a calculated one from the Alexandria database"}, "ground_state": {"method": "r²SCAN+rVV10", "program": "dft", "energy_above_hull_meV_per_atom": 30, "magnetic_order": "none"}, "notes_on_the_results": {"notes": ["Among the atoms of Bi, Vzz lies along 4 different directions.", "By Löwdin's projections, Bi's p orbital along the axis of Vzz holds 1.41 electrons, and the two across it 1.38 each on average. These counts move charge from anions to cations, so they compare only between sites with like neighbours, and to about 0.03 electron. In our tests an imbalance of under 0.2 electron followed the gradient poorly."]}, "run_times": {"this_property": ["r²SCAN+rVV10 single point with electric field gradients (20 atoms, 5×5×5 k-mesh, 800 eV cutoff): 53 s on 4 vCPUs (AMD EPYC).", "r²SCAN+rVV10 single point (20 atoms, 5×5×5 k-mesh): 48 s on 4 vCPUs (AMD EPYC).", "Together these used 6.7 vCPU-minutes."]}}